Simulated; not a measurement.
{"material": "β-AlIn₀.₅Ga₀.₅O₃/β-Ga₂O₃ on β-Ga₂O₃(010)", "family": "junctions of β-Ga₂O₃'s alloys", "design": {"substrate": "beta-Ga2O3", "face": "010", "first": "beta-AlIn0.5Ga0.5O3", "second": "beta-Ga2O3"}, "junction": "β-AlIn₀.₅Ga₀.₅O₃/β-Ga₂O₃ on β-Ga₂O₃(010)", "structure": "β-gallia", "substrate": "β-Ga₂O₃", "face": "(010)", "method": {"program": "dft", "version": "0.2.0 for most permittivities and relaxations of superlattices", "settings": "PAW at 520 eV. Each layer is relaxed in r²SCAN as a strained bulk crystal. Its band edges are those of a dielectric-dependent hybrid, which is PBE0 with its share of exact exchange set once to the inverse of the layer's electronic permittivity in r²SCAN. r²SCAN adds the shifts from a finer k-mesh and from spin–orbit coupling. The potentials at the atoms of an r²SCAN superlattice line up the two layers, whose middles are held while the interfaces relax, and the barriers are the mean of its two interfaces'."}, "check_against_measurements": {"summary": "The barrier for electrons was compared with 10 measured junctions of β-(Al,Ga)₂O₃ on β-Ga₂O₃ (Bhuiyan et al., 2020, 2021 and 2023; Wakabayashi et al., 2018), each a valence offset from photoemission plus measured gaps, with up to 52% Al, which was rounded to eighths. Its mean error was 0.07 eV in a value and 0.12 eV in a change between two junctions, but nine of the ten come from one laboratory and are uncertain by 0.15 to 0.2 eV, and four are on (100), which isn't offered here since its calculated value depends by up to 0.2 eV on where the alloy's cell is cut. The barrier for holes, on which the type of alignment rests, failed its check, and the face's effect, alloys with In or more Al, other substrates and the gaps are unchecked.", "properties": {"barrier for electrons": {"bar": "met", "least_change_taken_as_resolved": "0.2 eV"}}, "failed": {"barrier for holes": "an error in a change of 0.133 eV, against a bar of 0.06 and 0.125 for predicting no change"}}, "warnings": "An alloy is one small ordered cell, the interfaces are undoped, and the atoms don't vibrate. Whether a layer could be grown, or would relax its strain, separate or take another structure, is untested.", "definitions": "The barrier for electrons is the second layer's conduction edge less the first's, and that for holes is the first's valence edge less the second's. Of the four methods, the last is the result, and the only one that the check against measurements speaks of. The substrate only sets the lattice in the plane. Strain is positive under tension, against a lattice that in an alloy is interpolated linearly between calculated ones.", "barriers_from_the_first_layer_into_the_second_eV": {"r²SCAN": {"electrons": -0.065, "holes": 0.141}, "HSE06": {"electrons": 0.023, "holes": 0.141}, "dielectric-dependent hybrid": {"electrons": -0.061, "holes": -0.036}, "that hybrid with spin–orbit coupling": {"electrons": -0.061, "holes": -0.036}}, "calculated_alignment": "between straddling and staggered, as one barrier is under 0.1 eV", "layers": [{"material": "β-AlIn₀.₅Ga₀.₅O₃", "is_an_ordered_model_of_an_alloy": true, "strains_along_the_cell_vectors_in_the_plane_percent": [-0.17, -1.14], "principal_strains_in_the_plane_percent": [-1.73, 0.08], "strain_along_the_growth_percent": 0.96, "mean_bonds_A": {"In–O": 2.13, "Al–O": 1.974, "Al–O in tetrahedra": 1.788, "Ga–O in tetrahedra": 1.831}, "electronic_permittivity_r2scan": 3.44, "share_of_exact_exchange": 0.291, "orbitals_of_the_edges_r2scan": {"valence": {"O 2p": 0.969, "Al 3p": 0.019}, "conduction": {"O 2s": 0.266, "O 2p": 0.131, "In 5s": 0.223, "In 5p": 0.022, "Al 3s": 0.105, "Al 3p": 0.01, "Ga 4s": 0.237, "Ga 4p": 0.007}}, "gap_eV": {"r²SCAN": 2.948, "HSE06": 4.006, "dielectric-dependent hybrid": 5.136, "that hybrid with spin–orbit coupling": 5.138}, "structure_before_relaxing_A": {"symbols": ["O", "O", "O", "O", "O", "O", "O", "O", "O", "O", "O", "O", "In", "In", "Al", "Al", "Al", "Al", "Ga", "Ga"], "cell": [[5.809, 0.0, 0.0], [-2.925066, 11.899769, 0.0], [0.0, 0.0, 3.083412]], "positions": [[0.156354, 1.963462, 0.0], [2.764431, 2.05866, 0.0], [0.04208, 5.902285, 0.0], [2.841854, 5.997484, 0.0], [0.119503, 9.841109, 0.0], [2.72758, 9.936307, 0.0], [4.304387, 0.047599, 1.541706], [1.582036, 3.891225, 1.541706], [4.190113, 3.986423, 1.541706], [-1.306179, 7.913346, 1.541706], [1.301898, 8.008545, 1.541706], [-1.420453, 11.85217, 1.541706], [2.990452, 4.045922, 0.0], [-0.106518, 7.853848, 0.0], [1.356015, 1.903963, 1.541706], [1.527919, 9.995806, 1.541706], [4.354899, 1.070979, 0.0], [-1.470965, 10.82879, 0.0], [-0.008432, 4.878905, 1.541706], [2.892366, 7.020864, 1.541706]]}, "structure_after_relaxing_A": {"symbols": ["O", "O", "O", "O", "O", "O", "O", "O", "O", "O", "O", "O", "In", "In", "Al", "Al", "Al", "Al", "Ga", "Ga"], "cell": [[5.809, 0.0, 0.0], [-2.925066, 11.899769, 0.0], [0.0, 0.0, 3.097557]], "positions": [[0.161857, 1.731198, -0.0], [2.725198, 1.808885, 0.0], [0.069873, 5.792315, -0.0], [2.814061, 6.107454, 0.0], [0.158736, 10.090884, 0.0], [2.722077, 10.168571, 0.0], [4.331696, 0.122377, 1.548778], [1.455444, 3.647594, 1.548778], [4.300313, 3.839782, 1.548778], [-1.416379, 8.059987, 1.548778], [1.42849, 8.252175, 1.548778], [-1.447762, 11.777393, 1.548778], [2.933658, 3.960176, -0.0], [-0.049723, 7.939593, 0.0], [1.29418, 1.700767, 1.548778], [1.589755, 10.199002, 1.548778], [4.345031, 0.993304, 0.0], [-1.461097, 10.906465, -0.0], [0.009934, 4.787924, 1.548778], [2.874, 7.111845, 1.548778]]}}, {"material": "β-Ga₂O₃", "is_an_ordered_model_of_an_alloy": false, "strains_along_the_cell_vectors_in_the_plane_percent": [0.0, 0.0], "principal_strains_in_the_plane_percent": [0.0, 0.0], "strain_along_the_growth_percent": -0.0, "mean_bonds_A": {"Ga–O": 1.998, "Ga–O in tetrahedra": 1.844}, "electronic_permittivity_r2scan": 3.77, "share_of_exact_exchange": 0.265, "orbitals_of_the_edges_r2scan": {"valence": {"O 2p": 0.986, "Ga 4p": 0.005, "Ga 3d": 0.007}, "conduction": {"O 2s": 0.318, "O 2p": 0.009, "Ga 4s": 0.66, "Ga 4p": 0.012}}, "gap_eV": {"r²SCAN": 3.023, "HSE06": 4.17, "dielectric-dependent hybrid": 5.04, "that hybrid with spin–orbit coupling": 5.041}, "structure_before_relaxing_A": {"symbols": ["O", "O", "O", "O", "O", "O", "O", "O", "O", "O", "O", "O", "Ga", "Ga", "Ga", "Ga", "Ga", "Ga", "Ga", "Ga"], "cell": [[5.809, 0.0, 0.0], [-2.925066, 11.899769, 0.0], [0.0, 0.0, 3.039]], "positions": [[0.156354, 1.963462, 0.0], [2.764431, 2.05866, 0.0], [0.04208, 5.902285, 0.0], [2.841854, 5.997484, 0.0], [0.119503, 9.841109, 0.0], [2.72758, 9.936307, 0.0], [4.304387, 0.047599, 1.5195], [1.582036, 3.891225, 1.5195], [4.190113, 3.986423, 1.5195], [-1.306179, 7.913346, 1.5195], [1.301898, 8.008545, 1.5195], [-1.420453, 11.85217, 1.5195], [2.990452, 4.045922, 0.0], [-0.106518, 7.853848, 0.0], [1.356015, 1.903963, 1.5195], [1.527919, 9.995806, 1.5195], [4.354899, 1.070979, 0.0], [-1.470965, 10.82879, 0.0], [-0.008432, 4.878905, 1.5195], [2.892366, 7.020864, 1.5195]]}, "structure_after_relaxing_A": {"symbols": ["O", "O", "O", "O", "O", "O", "O", "O", "O", "O", "O", "O", "Ga", "Ga", "Ga", "Ga", "Ga", "Ga", "Ga", "Ga"], "cell": [[5.809, 0.0, 0.0], [-2.925066, 11.899769, 0.0], [0.0, 0.0, 3.038931]], "positions": [[0.15384, 1.95406, 0.0], [2.766487, 2.062662, 0.0], [0.036774, 5.905395, 0.0], [2.84716, 5.994374, 0.0], [0.117447, 9.837107, 0.0], [2.730094, 9.945709, 0.0], [4.309693, 0.04449, 1.519465], [1.57998, 3.887223, 1.519465], [4.192627, 3.995825, 1.519465], [-1.308693, 7.903944, 1.519465], [1.303954, 8.012546, 1.519465], [-1.425759, 11.855279, 1.519465], [2.983887, 4.061075, 0.0], [-0.099953, 7.838694, 0.0], [1.36258, 1.88881, 1.519465], [1.521354, 10.01096, 1.519465], [4.352297, 1.077577, 0.0], [-1.468363, 10.822192, 0.0], [-0.00583, 4.872308, 1.519465], [2.889764, 7.027461, 1.519465]]}}], "superlattice": {"thicknesses_A": {"β-AlIn₀.₅Ga₀.₅O₃": 10.8, "β-Ga₂O₃": 10.6}, "atoms_held": [2, 5, 9, 12, 16, 19, 22, 25, 29, 32, 36, 39, 44, 47, 50, 53, 58, 61, 64, 67, 71, 74, 78, 81, 85, 88, 93, 96, 100, 103, 107, 110, 113, 116, 121, 124, 127, 130, 135, 138], "structure_before_relaxing_A": {"symbols": ["O", "O", "O", "O", "O", "O", "O", "O", "O", "O", "O", "O", "O", "O", "O", "O", "O", "O", "O", "O", "O", "O", "O", "O", "O", "O", "O", "O", "O", "O", "O", "O", "O", "O", "O", "O", "O", "O", "O", "O", "O", "O", "In", "In", "In", "In", "In", "In", "In", "Al", "Al", "Al", "Al", "Al", "Al", "Al", "Al", "Al", "Al", "Al", "Al", "Al", "Al", "Ga", "Ga", "Ga", "Ga", "Ga", "Ga", "Ga", "O", "O", "O", "O", "O", "O", "O", "O", "O", "O", "O", "O", "O", "O", "O", "O", "O", "O", "O", "O", "O", "O", "O", "O", "O", "O", "O", "O", "O", "O", "O", "O", "O", "O", "O", "O", "O", "O", "O", "O", "O", "O", "Ga", "Ga", "Ga", "Ga", "Ga", "Ga", "Ga", "Ga", "Ga", "Ga", "Ga", "Ga", "Ga", "Ga", "Ga", "Ga", "Ga", "Ga", "Ga", "Ga", "Ga", "Ga", "Ga", "Ga", "Ga", "Ga", "Ga", "Ga"], "cell": [[5.809, 0.0, 0.0], [-2.925066, 11.899769, 0.0], [0.0, 0.0, 21.477708]], "positions": [[0.161857, 1.731198, 0.0], [0.161857, 1.731198, 3.097557], [0.161857, 1.731198, 6.195114], [0.161857, 1.731198, 9.292671], [2.725198, 1.808885, 3.097557], [2.725198, 1.808885, 6.195114], [2.725198, 1.808885, 9.292671], [0.069873, 5.792315, 0.0], [0.069873, 5.792315, 3.097557], [0.069873, 5.792315, 6.195114], [0.069873, 5.792315, 9.292671], [2.814061, 6.107454, 3.097557], [2.814061, 6.107454, 6.195114], [2.814061, 6.107454, 9.292671], [0.158736, 10.090884, 0.0], [0.158736, 10.090884, 3.097557], [0.158736, 10.090884, 6.195114], [0.158736, 10.090884, 9.292671], [2.722077, 10.168571, 3.097557], [2.722077, 10.168571, 6.195114], [2.722077, 10.168571, 9.292671], [4.331696, 0.122377, 1.548778], [4.331696, 0.122377, 4.646335], [4.331696, 0.122377, 7.743892], [1.455444, 3.647594, 1.548778], [1.455444, 3.647594, 4.646335], [1.455444, 3.647594, 7.743892], [1.455444, 3.647594, 10.841449], [4.300313, 3.839782, 1.548778], [4.300313, 3.839782, 4.646335], [4.300313, 3.839782, 7.743892], [-1.416379, 8.059987, 1.548778], [-1.416379, 8.059987, 4.646335], [-1.416379, 8.059987, 7.743892], [-1.416379, 8.059987, 10.841449], [1.42849, 8.252175, 1.548778], [1.42849, 8.252175, 4.646335], [1.42849, 8.252175, 7.743892], [-1.447762, 11.777393, 1.548778], [-1.447762, 11.777393, 4.646335], [-1.447762, 11.777393, 7.743892], [-1.447762, 11.777393, 10.841449], [2.933658, 3.960176, 0.0], [2.933658, 3.960176, 3.097557], [2.933658, 3.960176, 6.195114], [2.933658, 3.960176, 9.292671], [-0.049723, 7.939593, 3.097557], [-0.049723, 7.939593, 6.195114], [-0.049723, 7.939593, 9.292671], [1.29418, 1.700767, 1.548778], [1.29418, 1.700767, 4.646335], [1.29418, 1.700767, 7.743892], [1.589755, 10.199002, 1.548778], [1.589755, 10.199002, 4.646335], [1.589755, 10.199002, 7.743892], [1.589755, 10.199002, 10.841449], [4.345031, 0.993304, 0.0], [4.345031, 0.993304, 3.097557], [4.345031, 0.993304, 6.195114], [4.345031, 0.993304, 9.292671], [-1.461097, 10.906465, 3.097557], [-1.461097, 10.906465, 6.195114], [-1.461097, 10.906465, 9.292671], [0.009934, 4.787924, 1.548778], [0.009934, 4.787924, 4.646335], [0.009934, 4.787924, 7.743892], [2.874, 7.111845, 1.548778], [2.874, 7.111845, 4.646335], [2.874, 7.111845, 7.743892], [2.874, 7.111845, 10.841449], [0.15384, 1.95406, 12.360915], [0.15384, 1.95406, 15.399846], [0.15384, 1.95406, 18.438777], [2.766487, 2.062662, 12.360915], [2.766487, 2.062662, 15.399846], [2.766487, 2.062662, 18.438777], [2.766487, 2.062662, 0.0], [0.036774, 5.905395, 12.360915], [0.036774, 5.905395, 15.399846], [0.036774, 5.905395, 18.438777], [2.84716, 5.994374, 12.360915], [2.84716, 5.994374, 15.399846], [2.84716, 5.994374, 18.438777], [2.84716, 5.994374, 0.0], [0.117447, 9.837107, 12.360915], [0.117447, 9.837107, 15.399846], [0.117447, 9.837107, 18.438777], [2.730094, 9.945709, 12.360915], [2.730094, 9.945709, 15.399846], [2.730094, 9.945709, 18.438777], [2.730094, 9.945709, 0.0], [4.309693, 0.04449, 10.841449], [4.309693, 0.04449, 13.88038], [4.309693, 0.04449, 16.919311], [4.309693, 0.04449, 19.958242], [1.57998, 3.887223, 13.88038], [1.57998, 3.887223, 16.919311], [1.57998, 3.887223, 19.958242], [4.192627, 3.995825, 10.841449], [4.192627, 3.995825, 13.88038], [4.192627, 3.995825, 16.919311], [4.192627, 3.995825, 19.958242], [-1.308693, 7.903944, 13.88038], [-1.308693, 7.903944, 16.919311], [-1.308693, 7.903944, 19.958242], [1.303954, 8.012546, 10.841449], [1.303954, 8.012546, 13.88038], [1.303954, 8.012546, 16.919311], [1.303954, 8.012546, 19.958242], [-1.425759, 11.855279, 13.88038], [-1.425759, 11.855279, 16.919311], [-1.425759, 11.855279, 19.958242], [2.983887, 4.061075, 12.360915], [2.983887, 4.061075, 15.399846], [2.983887, 4.061075, 18.438777], [-0.099953, 7.838694, 12.360915], [-0.099953, 7.838694, 15.399846], [-0.099953, 7.838694, 18.438777], [-0.099953, 7.838694, 0.0], [1.36258, 1.88881, 10.841449], [1.36258, 1.88881, 13.88038], [1.36258, 1.88881, 16.919311], [1.36258, 1.88881, 19.958242], [1.521354, 10.01096, 13.88038], [1.521354, 10.01096, 16.919311], [1.521354, 10.01096, 19.958242], [4.352297, 1.077577, 12.360915], [4.352297, 1.077577, 15.399846], [4.352297, 1.077577, 18.438777], [-1.468363, 10.822192, 12.360915], [-1.468363, 10.822192, 15.399846], [-1.468363, 10.822192, 18.438777], [-1.468363, 10.822192, 0.0], [-0.00583, 4.872308, 10.841449], [-0.00583, 4.872308, 13.88038], [-0.00583, 4.872308, 16.919311], [-0.00583, 4.872308, 19.958242], [2.889764, 7.027461, 13.88038], [2.889764, 7.027461, 16.919311], [2.889764, 7.027461, 19.958242]]}, "structure_after_relaxing_A": {"symbols": ["O", "O", "O", "O", "O", "O", "O", "O", "O", "O", "O", "O", "O", "O", "O", "O", "O", "O", "O", "O", "O", "O", "O", "O", "O", "O", "O", "O", "O", "O", "O", "O", "O", "O", "O", "O", "O", "O", "O", "O", "O", "O", "In", "In", "In", "In", "In", "In", "In", "Al", "Al", "Al", "Al", "Al", "Al", "Al", "Al", "Al", "Al", "Al", "Al", "Al", "Al", "Ga", "Ga", "Ga", "Ga", "Ga", "Ga", "Ga", "O", "O", "O", "O", "O", "O", "O", "O", "O", "O", "O", "O", "O", "O", "O", "O", "O", "O", "O", "O", "O", "O", "O", "O", "O", "O", "O", "O", "O", "O", "O", "O", "O", "O", "O", "O", "O", "O", "O", "O", "O", "O", "Ga", "Ga", "Ga", "Ga", "Ga", "Ga", "Ga", "Ga", "Ga", "Ga", "Ga", "Ga", "Ga", "Ga", "Ga", "Ga", "Ga", "Ga", "Ga", "Ga", "Ga", "Ga", "Ga", "Ga", "Ga", "Ga", "Ga", "Ga"], "cell": [[5.809, 0.0, 0.0], [-2.925066, 11.899769, 0.0], [0.0, 0.0, 21.477708]], "positions": [[0.128513, 1.797043, 0.101941], [0.152223, 1.749277, 3.118241], [0.161857, 1.731198, 6.195114], [0.121681, 1.799135, 9.216037], [2.728277, 1.83766, 3.102693], [2.725198, 1.808885, 6.195114], [2.747211, 1.861819, 9.242283], [0.058401, 5.917171, 0.018954], [0.105872, 5.795021, 3.115639], [0.069873, 5.792315, 6.195114], [0.046092, 5.75829, 9.290033], [2.868742, 6.153433, 3.075728], [2.814061, 6.107454, 6.195114], [2.834232, 6.151333, 9.293239], [0.148642, 9.906961, 0.061765], [0.151671, 10.065167, 3.094085], [0.158736, 10.090884, 6.195114], [0.144086, 10.037893, 9.300023], [2.724371, 10.119822, 3.106971], [2.722077, 10.168571, 6.195114], [2.719385, 10.10324, 9.2694], [4.316072, 0.076693, 1.580666], [4.331696, 0.122377, 4.646335], [4.323021, 0.095641, 7.731039], [1.476089, 3.698816, 1.544159], [1.455444, 3.647594, 4.646335], [1.478782, 3.664471, 7.753062], [1.526461, 3.801535, 10.921392], [4.330787, 3.888343, 1.541809], [4.300313, 3.839782, 4.646335], [4.290826, 3.849753, 7.756614], [-1.320189, 8.004612, 1.3996], [-1.416379, 8.059987, 4.646335], [-1.411076, 8.073526, 7.759999], [-1.357962, 7.971952, 10.993808], [1.370894, 8.184467, 1.489956], [1.42849, 8.252175, 4.646335], [1.406121, 8.238955, 7.75231], [-1.442731, 11.821197, 1.624322], [-1.447762, 11.777393, 4.646335], [-1.448291, 11.783862, 7.741902], [-1.434923, 11.795041, 10.760139], [2.988988, 4.007503, -0.032873], [2.946326, 4.006205, 3.0848], [2.933658, 3.960176, 6.195114], [2.968521, 4.0228, 9.343849], [-0.067508, 7.909558, 3.063945], [-0.049723, 7.939593, 6.195114], [-0.080138, 7.878788, 9.34416], [1.313176, 1.754138, 1.60358], [1.29418, 1.700767, 4.646335], [1.313851, 1.726061, 7.717672], [1.535179, 10.129369, 1.599845], [1.589755, 10.199002, 4.646335], [1.578706, 10.166041, 7.724493], [1.532725, 10.110101, 10.775373], [4.341801, 1.004864, 0.076271], [4.339668, 1.005009, 3.105751], [4.345031, 0.993304, 6.195114], [4.336681, 0.99934, 9.248655], [-1.469631, 10.88487, 3.121147], [-1.461097, 10.906465, 6.195114], [-1.472337, 10.864045, 9.253965], [0.03634, 4.853799, 1.529957], [0.009934, 4.787924, 4.646335], [0.015961, 4.77396, 7.737165], [2.896857, 7.155276, 1.511878], [2.874, 7.111845, 4.646335], [2.872395, 7.128207, 7.737832], [2.875172, 7.081566, 10.891632], [0.156797, 1.880428, 12.336711], [0.15384, 1.95406, 15.399846], [0.156647, 1.895846, 18.446241], [2.753351, 2.020124, 12.366634], [2.766487, 2.062662, 15.399846], [2.755616, 2.045076, 18.441685], [2.750069, 1.862768, 0.080083], [0.057172, 5.945867, 12.362932], [0.036774, 5.905395, 15.399846], [0.066524, 5.946479, 18.417846], [2.827837, 5.971595, 12.358529], [2.84716, 5.994374, 15.399846], [2.851283, 6.002387, 18.455087], [2.833326, 6.107069, 0.018851], [0.139372, 9.891084, 12.319916], [0.117447, 9.837107, 15.399846], [0.124463, 9.857222, 18.441249], [2.678815, 10.041506, 12.280251], [2.730094, 9.945709, 15.399846], [2.718011, 9.958244, 18.463104], [2.691771, 10.041137, 0.102691], [4.315422, 0.064902, 10.760502], [4.302303, 0.054683, 13.876805], [4.309693, 0.04449, 16.919311], [4.314454, 0.092642, 20.032789], [1.569536, 3.876063, 13.884613], [1.57998, 3.887223, 16.919311], [1.519437, 3.827944, 19.885573], [4.24578, 3.929379, 10.994759], [4.199471, 4.001584, 13.904751], [4.192627, 3.995825, 16.919311], [4.278948, 3.962508, 19.811097], [-1.315997, 7.918558, 13.901919], [-1.308693, 7.903944, 16.919311], [-1.285652, 7.940583, 19.939357], [1.36963, 8.15495, 10.907433], [1.317325, 8.03202, 13.877878], [1.303954, 8.012546, 16.919311], [1.315466, 8.062136, 19.970821], [-1.433507, 11.829919, 13.865957], [-1.425759, 11.855279, 16.919311], [-1.43203, 11.810735, 19.981788], [2.965391, 4.010355, 12.421308], [2.983887, 4.061075, 15.399846], [2.974298, 4.038646, 18.398496], [-0.07701, 7.901639, 12.416359], [-0.099953, 7.838694, 15.399846], [-0.087705, 7.876121, 18.420369], [-0.059616, 7.908716, -0.040174], [1.309086, 1.794018, 10.778142], [1.353491, 1.853262, 13.865777], [1.36258, 1.88881, 16.919311], [1.299529, 1.815042, 20.006562], [1.534851, 10.042891, 13.855539], [1.521354, 10.01096, 16.919311], [1.534298, 10.072617, 20.008977], [4.337206, 1.043333, 12.321083], [4.352297, 1.077577, 15.399846], [4.335411, 1.062079, 18.461344], [-1.476166, 10.822888, 12.318913], [-1.468363, 10.822192, 15.399846], [-1.47268, 10.822786, 18.441193], [-1.468309, 10.838344, 0.070742], [-0.001619, 4.843258, 10.894082], [-0.004153, 4.884811, 13.875333], [-0.00583, 4.872308, 16.919311], [0.013572, 4.919964, 19.929551], [2.893553, 7.018959, 13.87624], [2.889764, 7.027461, 16.919311], [2.905352, 7.08593, 19.945063]]}}, "run_times": ["r²SCAN relaxation of a strained layer in the DFT code (20 atoms): 21 s on 16 vCPUs (AMD EPYC).", "r²SCAN bands and permittivity of a strained layer in the DFT code (20 atoms): 108 s on 16 vCPUs (Intel Xeon).", "r²SCAN, HSE06, dielectric-dependent hybrid and spin–orbit levels of a strained layer in the DFT code (20 atoms): 52 s on 16 vCPUs (AMD EPYC).", "r²SCAN relaxation of a strained layer in the DFT code (20 atoms): 43 s on 16 vCPUs (Intel Xeon).", "r²SCAN bands and permittivity of a strained layer in the DFT code (20 atoms): 545 s on 16 vCPUs (Intel Xeon).", "r²SCAN, HSE06, dielectric-dependent hybrid and spin–orbit levels of a strained layer in the DFT code (20 atoms): 74 s on 16 vCPUs (AMD EPYC).", "r²SCAN relaxation of the superlattice (140 atoms): 132 s on 16 vCPUs (AMD EPYC)."]}